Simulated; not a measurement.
{"formula": "CuMgP2O7", "space_group": "P-1", "property": "refractive index and optical absorption", "method": {"name": "r²SCAN by independent particles, moved to HSE06's gap, without excitons, local fields, phonons or spin–orbit coupling", "program": "dft", "known_error": "We have no test on magnets, and in our tests on 54 other crystals with direct gaps over 1.2 eV, it missed the refractive index measured below the gap by 3% on average."}, "notes": ["The onsets share the error of HSE06's gap. In our tests on nine magnetic oxides of copper, HSE06's gap was always wider than the measured one, by 1.4 eV on average.", "The remaining notes are on the crystal's structure and ground state.", "r²SCAN can choose the wrong magnetic order, or give one to a crystal that really has none."], "caution": "Some of these results are doubtful; see the notes after them.", "values": {"refractive_index_at_long_wavelengths": 1.65, "electronic_permittivity": 2.71, "refractive_index_at_589_nm": 1.66, "refractive_index_at_589_nm_by_polarisation": {"nearly perpendicular to the ab plane": 1.6, "at 25° from b": 1.69, "at 16° from a": 1.7}, "birefringence_at_long_wavelengths": 0.09, "birefringence_at_589_nm": 0.105, "abbe_number": 45, "onset_of_direct_absorption_at_1_per_μm_eV": 4.41, "onset_above_band_gap_eV": 0.04, "onset_of_direct_absorption_at_10_per_μm_eV": 4.53, "direct_absorption_at_589_nm_per_μm": 0, "efficiency_of_an_ideal_solar_cell_0.5_μm_thick_by_direct_absorption_percent": 0.0}, "structure": {"cell": {"a": 6.109, "b": 6.259, "c": 7.174, "alpha": 69.49, "beta": 75.84, "gamma": 80.93}, "sites": [["Cu", "2i", 0.1661, 0.0922, 0.2772], ["Mg", "2i", 0.4427, 0.2846, 0.6948], ["P", "2i", 0.1039, 0.6387, 0.1733], ["P", "2i", 0.3379, 0.7896, 0.7344], ["O", "2i", 0.1284, 0.2536, 0.8585], ["O", "2i", 0.1125, 0.3926, 0.3085], ["O", "2i", 0.1478, 0.9479, 0.647], ["O", "2i", 0.2413, 0.7851, 0.2303], ["O", "2i", 0.2502, 0.6231, 0.9552], ["O", "2i", 0.4485, 0.63, 0.6139], ["O", "2i", 0.507, 0.9379, 0.7486]], "relaxed_in": "r²SCAN", "starting_structure": "a calculated one from the Alexandria database"}, "ground_state": {"method": "r²SCAN", "program": "dft", "energy_above_hull_meV_per_atom": 27, "magnetic_order": "antiferromagnetic"}, "notes_on_the_results": {"notes": ["Every transition is moved up by 2.46 eV, which makes the least direct gap 4.41 eV, as in HSE06. The band gap in HSE06 is 4.37 eV, and without phonons nothing is absorbed between the two.", "The transition across r²SCAN's least direct gap is weak: its Kane energy 2|p|²/m is 0.01 eV, as a mean over polarisations. No transition at that point up to 3.0 eV higher has a mean Kane energy of 1 eV.", "The polarisations' onsets lie close together: their spread, from where one reaches 1 per μm to where all do, is 0.03 eV.", "Up to 11 eV, the mean ε₂, smoothed by 0.1 eV, has peaks of 1.2 at 4.6 eV, 0.75 at 5.6 eV and 0.44 at 8.3 eV.", "The shift exceeds the gap that it corrects, so the strength of the absorption near the edge is uncertain. Where that absorption is strong, the index is uncertain too, even at long wavelengths. In a magnet one shift for all transitions is crude, and those within an ion's own shell, which colour many such crystals, are missing. Local fields, which are strong in a molecule or a molecular ion, would lower the index most along its bonds, and can halve the birefringence.", "The remaining notes are on the crystal's structure and ground state.", "The crystal lies 27 meV per atom above another structure of this formula, one from the Materials Project in space group P-1 too but with its atoms arranged differently.", "Without a U, the gap in r²SCAN of a compound with moments on an open d shell can be several times too narrow."]}, "run_times": {"this_property": ["HSE06 single point with band energies (44 atoms, 18 k-points, bands at 8 k-points, spin-polarised): 91 s on 32 vCPUs (AMD EPYC).", "r²SCAN single point with independent-particle optics (44 atoms, 84 k-points, 42-point k-mesh for the optics, 277 bands, k·p interpolation between the k-points, spin-polarised): 1.9 min on 16 vCPUs (AMD EPYC).", "r²SCAN single point with independent-particle optics (44 atoms, 84 k-points, 1 k-point for the optics, 59 empty bands, spin-polarised): 83 s on 16 vCPUs (AMD EPYC).", "Together these used 1.7 vCPU-hours."]}}